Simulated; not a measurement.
{"formula": "BiOBr", "space_group": "P4/nmm", "property": "the optical frequencies, with the atoms that move in each", "method": {"name": "lattice dynamics at Γ, starting from the crystal as relaxed in revPBE", "program": "our DFT code", "run_in": "revPBE", "as_run": ["Our DFT code calculated the vibrations at Γ by perturbation theory in revPBE, for the relaxed crystal."], "in_general": "The harmonic frequencies at the zone centre of the primitive cell are calculated in the ground state's own method and magnetic order, for a metal or an insulator. They leave out the longitudinal shift, anharmonicity and the rest of the zone, so they can't show that a crystal is stable. Against 15 or more crystals' measurements, r²SCAN's and HSE06's highest frequency was typically 2 or 3% off, more if soft. Our DFT code gives the force constants, or VASP the forces on displaced atoms, from which our own scripts take them. The scripts impose the crystal's symmetry and the acoustic sum rule, and find the modes."}, "notes": ["Our DFT code calculated the vibrations at Γ by perturbation theory in revPBE, for the relaxed crystal."], "caution": "Some of these results are doubtful; see the notes after them.", "structure": {"origin_choice": 2, "cell": {"a": 3.975, "c": 11.181}, "sites": [["Bi", "2c", 0.25, 0.25, 0.1136], ["O", "2a", 0.75, 0.25, 0], ["Br", "2c", 0.25, 0.25, 0.7394]], "relaxed_in": "revPBE", "starting_structure": "a measured one from the Crystallography Open Database"}, "values": {"lowest_optical_vibration_at_Γ_in_cm⁻¹": 36, "highest_vibration_at_Γ_without_the_longitudinal_shift_in_cm⁻¹": 467}, "notes_on_the_results": {"notes": ["Optical vibrations at Γ in cm⁻¹, each with the element that has the largest share of its kinetic energy: 36 (×2, 71% Br), 42 (×2, 53% Br), 65 (×2, 53% Bi), 93 (88% Br), 111 (74% Br), 154 (88% Bi), 246 (×2, 94% O), 353 (100% O), 405 (×2, 100% O), 467 (94% O). In a polar crystal these are the transverse frequencies.", "Each element's frequency in cm⁻¹, if one of its atoms moved in every primitive cell, all in step, with the other atoms held, as a root mean square over sites and directions: Bi 90, O 359 and Br 73. That leaves out the forces between an atom and its own copies, the nearest 4.0 Å away, so an atom that moved alone could be far faster. The root mean square of all the frequencies at Γ, with the three acoustic ones as zero, is 218 cm⁻¹."], "on_the_method": {"caveats": ["Its layers, chains or molecules are all but unbound in this functional, so its volume probably depends on where the relaxation stopped."]}}, "run_times": {"this_calculation": ["Our DFT code, revPBE DFPT Γ-point phonons with their ground state (6 atoms, 100 k-points): 34 s on 4 vCPUs (AMD EPYC)."]}}